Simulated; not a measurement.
{"formula": "Cd2Ge2AsP3", "space_group": "C2", "property": "Pockels effect", "method": {"name": "r²SCAN perturbation theory for χ⁽²⁾, the Raman tensors, the Born charges and the vibrations at Γ, in a clamped cell at 0 K and at low optical frequency", "program": "The DFT code, with our own scripts for combining those by Veithen, Gonze and Ghosez's formula", "known_error": "In our tests on three crystals whose gaps in r²SCAN are under 1.5 eV, CdSe's r was 0.9 times the measured one, GaAs's 1.4 times, and CuCl's had the wrong sign."}, "notes": ["r is in Voigt's notation, with x along a, y along b and z normal to both. Symmetry gives the entries that aren't listed, and all change sign in the inverted crystal.", "Each largest value is over all polarisations of the light and directions of the field. The field's sense, which isn't given, is the one that makes r positive, and its parts' signs follow that.", "A field E changes the refractive index n by −n³rE/2.", "The electrons' and the ions' parts are given for the six largest entries only."], "structure": {"cell": {"a": 12.357, "b": 5.797, "c": 5.834, "beta": 117.71}, "sites": [["Cd", "4c", 0.1293, 0, 0.8706], ["Ge", "4c", 0.1266, 0.4874, 0.3812], ["As", "2a", 0, 0.7151, 0], ["P", "2b", 0, 0.2738, 0.5], ["P", "4c", 0.2495, 0.2395, 0.2846]], "relaxed_in": "r²SCAN", "starting_structure": "a calculated one from the Open Quantum Materials Database"}, "values": {"largest_r_pm_per_V": 5.02, "largest_n3r_pm_per_V": 198, "largest_n3r_over_the_permittivity_along_the_field_pm_per_V": 14.1, "of_the_largest_r": {"light_polarised": "at θ = 39° from z and φ = 68° from x", "field": "at θ = 41° from z and φ = 60° from x", "electrons_part_pm_per_V": 5.56, "ions_part_pm_per_V": -0.54, "clamped_permittivity_along_the_field": 14.0, "vibrations_that_give_most": [{"frequency_cm-1": 254, "part_pm_per_V": -0.13, "kinetic_energy": "57% on As and 33% on Ge"}, {"frequency_cm-1": 322, "part_pm_per_V": 0.1, "kinetic_energy": "84% on P and 14% on Ge"}]}, "r_pm_per_V": {"r61": 3.41, "r43": -3.39, "r12": 3.38, "r32": -3.37, "r41": -2.84, "r52": -2.63, "r63": -2.58, "r22": -0.17}, "electrons_parts_pm_per_V": {"r61": 3.81, "r43": -3.85, "r12": 3.79, "r32": -3.79, "r41": -2.98, "r52": -2.88}, "ions_parts_pm_per_V": {"r61": -0.4, "r43": 0.47, "r12": -0.41, "r32": 0.42, "r41": 0.14, "r52": 0.25}, "refractive_indices_for_light_polarised": {"at θ = 37° from z and φ = 180° from x": 3.382, "along b": 3.384, "at θ = 53° from z and φ = 0° from x": 3.426}}, "ground_state": {"method": "r²SCAN", "program": "dft", "energy_above_hull_meV_per_atom": 3, "magnetic_order": "none"}, "notes_on_the_results": {"notes": ["The electrons' response keeps r²SCAN's own gap, which is about 0.9 eV on its k-mesh, though a mesh can miss the band edges. The cell is clamped, as above its acoustic resonances, so the part that a piezoelectric strain adds is left out.", "The product n³r is largest for about the same light and field as r.", "The ratio of n³r to the clamped permittivity along the field is largest for about the same light and field as r.", "The remaining notes are on the crystal's structure and ground state.", "At its size, the gap in r²SCAN is typically 20 to 40% too narrow, by our tests, and can be under half the real one."]}, "run_times": {"this_property": ["r²SCAN DFPT Raman tensors and χ⁽²⁾ with their ground state (8 atoms, 4×4×4 k-mesh, 7×7×7 k-mesh for the density and further k-points of its own for the field's response): 32 min on 16 vCPUs (AMD EPYC).", "r²SCAN DFPT Γ-point phonons, permittivity and Born charges with their ground state (8 atoms, 128 k-points, 128-point k-mesh for the density and further k-points of its own for the field's response): 2.2 min on 16 vCPUs (AMD EPYC).", "Together these used 9.0 vCPU-hours."]}}